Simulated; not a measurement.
{"formula": "PbCrReO6", "space_group": "P312", "property": "magnetic ground state among collinear orders", "method": {"name": "r²SCAN+U (U = 1 eV on Cr)", "program": "dft", "known_error": "On oxides and halides with a U in our tests, it told rightly whether a magnet has a net moment or is an antiferromagnet in 158 of 184, missed measured ordered moments by 0.3 μB on average, and gave an order to 10 of 11 that really have none. Its competing phases and elements may have used any of our builds. Put on one zero, their energies agreed within 0.13 meV per atom in nine of ten, but about one magnetic run in fifty ended in another state."}, "notes": ["The moments are spins alone, and a site's is that within a sphere whose radius is about 0.4 of its atom's shortest bond.", "The values with spin–orbit coupling rest on a further run, with no atom moved and the spins started along c. All the others leave it out.", "In our tests on oxides, the gap in r²SCAN with a U missed measured ones by 0.5 eV on average, and was about as often too wide as too narrow.", "With spin–orbit coupling a gap in r²SCAN+U is usually too narrow, so it needn't be nearer the real one than the gap without."], "caution": "Some of these results are doubtful; see the notes after them.", "structure": {"cell": {"a": 5.157, "c": 5.251}, "sites": [["Pb", "1a", 0, 0, 0], ["Cr", "1d", "1/3", "2/3", 0.5], ["Re", "1f", "2/3", "1/3", 0.5], ["O", "6l", 0.39, 0.0129, 0.7018]], "relaxed_in": "r²SCAN+U (U = 1 eV on Cr)", "starting_structure": "a calculated one from the Alexandria database"}, "values": {"magnetic_order": "antiferromagnetic", "kind_of_order_is_decided_in_this_method": true, "net_moment_μB_per_formula_unit": 0.0, "site_moments_μB": {"Cr": [2.37, -2.37], "Re": [0.03, -0.03]}, "with_spin_orbit": {"sizes_of_spin_moments_μB": {"Cr": 2.37}}, "without_it_on_the_same_k_points": {"sizes_of_spin_moments_μB": {"Cr": 2.37}}, "list_of_orders": [{"order": "the ground state's order (spins opposed in 2/3 of the Cr–Cr pairs at 5.16 Å and half at 5.25 Å)", "energy_meV_per_magnetic_atom": -1.2}, {"order": "spins opposed in 2/3 of the Cr–Cr pairs at 5.16 Å and all at 5.25 Å", "energy_meV_per_magnetic_atom": -1.2}, {"order": "spins opposed in 2/3 of the Cr–Cr pairs at 5.16 Å and none at 5.25 Å", "energy_meV_per_magnetic_atom": -1.0}, {"order": "parallel spins", "energy_meV_per_magnetic_atom": 0}]}, "ground_state": {"method": "r²SCAN+U", "program": "dft", "energy_above_hull_meV_per_atom": 44}, "notes_on_the_results": {"notes": ["By their coarse meshes of k-points, the list's energies can be several meV off.", "Spins are opposed in 2/3 of the Cr–Cr pairs at 5.16 Å and in half at 5.25 Å.", "This is the lowest state found from eight collinear starts. The list's distances and energies, per Cr, are from rougher runs with fewer k-points, on the structure relaxed from parallel spins. With the full k-points, and relaxed only where that promised a gain, this state lies 1.2 meV per Cr below parallel spins. Relaxing this order promised next to no gain, so its structure is the one to which the parallel start relaxed. The list leaves out further states, from +0.2 up.", "The ground state's band edges weren't searched for again with spin–orbit coupling, so its gap with that may be too wide."]}}